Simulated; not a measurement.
{"formula": "K4CdPd3O8", "space_group": "C2/m", "property": "orbital make-up of the electronic states", "method": {"name": "r²SCAN, with Löwdin's projections of the states", "program": "our DFT code", "known_error": "In our tests on 61 crystals, our DFT code and VASP agreed within 0.05 eV on a centre and 1 point on a share nine times in ten, but another choice of orbitals often changes a share by 10 to 60% of itself, and typically moves a centre by 0.1 eV, or by 0.3 for an early metal's d and 0.7 for a metal's p."}, "notes": ["Our DFT code projects the states on free atoms' orbitals, made orthogonal by Löwdin's method, and our own script averages over energy, so counts and shares are approximate.", "A shell's centre is the mean energy of the middle 80% of its filled states, over all its element's atoms, and its marks are the means around their 10% and 90% points. Its count includes its share of the bonds, so a formally empty shell has one too.", "What a shell has below the lowest energy that is counted, as in the 2s bands of N, O and F, is left out, so its count can be short.", "In our tests against measurement (in arXiv:1505.05245 and arXiv:2007.11150), r²SCAN put the d states of Zn and Cd 1.6 to 3.2 eV too high.", "Energies are from the valence-band top, and states are counted down to −12 eV, or −17 for K 3p and Cd 4d. A shell may have gaps between its marks, so its centre is a mean and needn't be a level. Weight in a distant band can pull a mark far out, and the centre too.", "The shares of the highest filled and the lowest empty state are means over any states that are degenerate with them. Those within 0.3 eV can differ, since a flatter band nearby can outweigh that state.", "The rest of the states lies in shells that aren't named, such as most elements' outer s, or in no orbital, as between the atoms. Most metals' empty p shells aren't projected on, so their neighbours' counts and shares take in part of that weight.", "The remaining notes are on the crystal's structure and ground state.", "The gap of an oxide of Zn, Cd, In or tetravalent Sn in r²SCAN is often half the real one."], "structure": {"cell": {"a": 12.216, "b": 6.338, "c": 6.737, "beta": 120.95}, "sites": [["K", "2a", 0, 0, 0], ["K", "2b", 0, 0.5, 0], ["K", "4e", 0.25, 0.25, 0], ["Cd", "2c", 0, 0, 0.5], ["Pd", "2d", 0, 0.5, 0.5], ["Pd", "4f", 0.25, 0.25, 0.5], ["O", "4i", 0.2313, 0, 0.2936], ["O", "4i", 0.2454, 0, 0.6907], ["O", "8j", 0.0548, 0.2709, 0.357]], "relaxed_in": "r²SCAN", "starting_structure": "a calculated one from the Alexandria database"}, "values": {"filled_shells": {"K 3p": {"electrons_per_atom": 5.9, "centre_eV": -13.75, "lower_mark_eV": -14.5, "upper_mark_eV": -13.0}, "Cd 4d": {"electrons_per_atom": 9.9, "centre_eV": -7.66, "lower_mark_eV": -7.8, "upper_mark_eV": -6.1}, "Pd 4d": {"electrons_per_atom": 8.1, "centre_eV": -3.43, "lower_mark_eV": -6.1, "upper_mark_eV": -0.7}, "O 2p": {"electrons_per_atom": 5.0, "centre_eV": -3.26, "lower_mark_eV": -5.8, "upper_mark_eV": -1.0}}, "shares_within_0.3_eV_of_the_valence_band_top_percent": {"Pd 4d": 48, "O 2p": 47, "the rest": 5}, "shares_within_0.3_eV_of_the_conduction_band_bottom_percent": {"O 2p": 45, "Pd 4d": 44, "the rest": 11}, "shares_of_the_highest_filled_state_percent": {"O 2p": 55, "Pd 4d": 41, "the rest": 4}, "shares_of_the_lowest_empty_state_percent": {"Pd 4d": 44, "O 2p": 39, "the rest": 18}}, "ground_state": {"method": "r²SCAN", "program": "our DFT code", "energy_above_hull_meV_per_atom": 37, "magnetic_order": "none"}, "notes_on_the_results": {"notes": ["The highest energy at which K 3p holds most of the states is −12.84 eV, and the next band begins 4.95 eV above that."]}, "run_times": {"this_property": ["Our DFT code, r²SCAN single point with density of states (16 atoms, 180 k-points, 1,210-point k-mesh for the density of states): 48 s on 16 vCPUs (Intel Xeon)."]}}